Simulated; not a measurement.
{"formula": "CuRhO2", "space_group": "R-3m", "property": "point defect", "of": {"defect": "C on O's site"}, "method": {"name": "HSE06 supercell at one k-point, with the atoms held where r²SCAN left them after a search in PBEsol, and corrected for its size", "program": "VASP 6.6.1, with our DFT code for the band gap and the permittivities, and pydefect 0.10.1 for the correction"}, "notes": ["Charges from 0 to −2 were calculated, in a supercell of 72 atoms whose images lie 9.6 Å apart. There, at one mean-value k-point, away from Γ, VASP relaxed nine defect structures with PBEsol, and then, with r²SCAN, the best at each charge that the defect held. A relaxation stops, often at its first step in the second functional, once it is predicted to gain under 4 meV more in the first or 8 meV in the second, and that gain is counted. One that runs out of steps may have up to 50 meV left. The size correction (after Kumagai and Oba) uses a static permittivity of 9.2 to 12.3 by axis.", "Only the nearest neighbours are listed, so longer bonds may be left out.", "The remaining notes are on the crystal's structure and ground state.", "r²SCAN puts Cu's and Ag's filled d levels too high, so such a compound's gap is typically 0.8 to 1.5 eV too narrow, and can close."], "caution": "Some of these results are doubtful; see the notes after them.", "values": {"host_band_gap_eV": 2.25, "stable_charges": [0, -1, -2], "further_charges_may_be_stable": true, "transition_levels": [{"charges": "0/-1", "above_valence_band_eV": 1.05, "below_conduction_band_eV": 1.21}, {"charges": "-1/-2", "above_valence_band_eV": 1.79, "below_conduction_band_eV": 0.46}]}, "structure": {"cell": {"a": 3.085, "c": 17.024}, "sites": [["Cu", "3a", 0, 0, 0], ["Rh", "3b", 0, 0, 0.5], ["O", "6c", 0, 0, 0.1072]], "relaxed_in": "r²SCAN", "starting_structure": "a measured one from the Crystallography Open Database"}, "ground_state": {"method": "r²SCAN", "program": "our DFT code", "energy_above_hull_meV_per_atom": 0, "magnetic_order": "none"}, "notes_on_the_results": {"notes": ["VASP then ran HSE06 on four of the defect's structures and on the perfect cell, with the atoms held. Those are the states that were stable in r²SCAN or might become so, and the hybrid hasn't tested any other charge. The valence-band top is the perfect cell's highest level, moved by r²SCAN's step from its k-point to the true top, and the gap of 2.3 eV is HSE06's by our DFT code.", "As the Fermi level rises through the gap, the defect's charge goes from 0 to −1, then −2. (0/−1) lies 1.05 eV above the valence-band top and 1.21 eV below the conduction-band bottom. (−1/−2) lies 1.79 eV above the valence-band top and 0.46 eV below the conduction-band bottom. No positive state was found to be stable in the gap.", "Counting from the valence-band top, the study from r²SCAN's energies, in the same gap, has (0/−1) at 1.37 eV; (−1/−2) at 1.90 eV.", "At a charge of −2, it has 1 Cu at 1.83 Å and 3 Rh at 1.98 Å, where O had 1 Cu at 1.83 Å and 3 Rh at 2.05 Å. At a charge of −1, with one unpaired electron and 80% of the atoms' spin on three Rh, one Cu and one C, it has 1 Cu at 1.86 Å and 3 Rh at 1.94 Å, where O had 1 Cu at 1.83 Å and 3 Rh at 2.05 Å. At a charge of 0, it has 1 Cu at 1.89 Å and 3 Rh at 1.91 Å, where O had 1 Cu at 1.83 Å and 3 Rh at 2.05 Å.", "At a charge of 0, HSE06 leaves a force of 1.1 eV/Å, net of any in the perfect cell, on an atom, so that state might gain up to some tenths of an eV by relaxing.", "No run was made at a positive charge, since the search stops where PBEsol shows no level of the defect's own for more holes, so such a state isn't ruled out."], "on_the_method": {"known_error": "Only two deep acceptors' levels were checked, which were 0.06 and 0.13 eV deeper than measured."}}, "run_times": {"this_property": ["Our DFT code, r²SCAN single point (4 atoms, 256 k-points): 4 s on 4 vCPUs (AMD EPYC).", "Our DFT code, HSE06 single point with band energies (4 atoms, 432 k-points, bands at 4 k-points): 44 s on 16 vCPUs (AMD EPYC).", "Our DFT code, r²SCAN single point with band energies (4 atoms, 400 k-points, bands at 4 k-points): 6 s on 4 vCPUs (AMD EPYC).", "Our DFT code, r²SCAN DFPT Γ-point phonons, permittivity and Born charges with their ground state (4 atoms, 500 k-points, further k-points of its own for the field's response): 29 s on 4 vCPUs (Intel Xeon Platinum 8488C).", "pydefect, finite-size charge corrections, 13 runs: 2 to 3 s each on 4 vCPUs (AMD EPYC), summing to 28 s.", "Its runs, timed or not, include those on the perfect crystal, and the semilocal search for the defect's structures."]}}